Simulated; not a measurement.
{"formula": "Ag3CuS2", "space_group": "I4_1/amd", "property": "effective masses", "method": {"name": "r²SCAN without spin–orbit coupling or phonons, as the bare bands' conductivity masses, averaged over each edge's carriers at 300 K", "program": "The DFT code and BoltzTraP2 26.3.1"}, "notes": ["A carrier's mass is the harmonic mean over directions.", "The distance to the next band is the least at one k-point, among the states within 0.1 eV of the edge.", "The remaining notes are on the crystal's structure and ground state.", "A real form can lie above another if it is made at high pressure or temperature. DFT can also misrank two forms, as r²SCAN puts rutile above anatase, and hcp Co above bcc.", "r²SCAN puts Cu's and Ag's filled d levels too high, so such a compound's gap is typically 0.6 to 1.1 eV too narrow, and can close."], "caution": "Some of these results are doubtful; see the notes after them.", "values": {"electron_mass_mₑ": 0.36, "electron_masses_by_direction_mₑ": {"in the ab plane": 0.37, "along c": 0.33}, "electron_density_of_states_mass_mₑ": 0.35, "effective_density_of_conduction_states_at_300_K_per_cm3": 5.3e+18, "conduction_bottom_at": "Γ", "distance_to_the_next_conduction_band_eV": 0.55, "hole_mass_mₑ": 0.7, "hole_masses_by_direction_mₑ": {"in the ab plane": 0.49, "along c": 4.5}, "hole_density_of_states_mass_mₑ": 1.1, "effective_density_of_valence_states_at_300_K_per_cm3": 2.8e+19, "valence_top_at": "Γ", "distance_to_the_next_valence_band_eV": 0.29}, "structure": {"origin_choice": 2, "cell": {"a": 8.537, "c": 12.064}, "sites": [["Ag", "8c", 0, 0, 0], ["Ag", "16g", 0.3153, 0.5653, 0.875], ["Cu", "8e", 0, 0.25, 0.2245], ["S", "16h", 0, -0.0023, 0.2131]], "relaxed_in": "r²SCAN", "starting_structure": "a measured one from the Crystallography Open Database"}, "ground_state": {"method": "r²SCAN", "program": "dft", "energy_above_hull_meV_per_atom": 31, "magnetic_order": "none"}, "notes_on_the_results": {"notes": ["The gap of these bands, 0.47 eV, is well under HSE06's with spin–orbit coupling, 0.95, so their edges may be other states than the real ones, or have other shapes.", "The remaining notes are on the crystal's structure and ground state.", "Another structure of this formula, one from the Materials Project in space group I4_1/a, lies 19 meV per atom below the crystal."], "on_the_method": {"known_error": "These bands' gap is far from HSE06's, which our tests don't cover, and a light band's mass can then be off by a factor of two or more."}}, "run_times": {"this_property": ["r²SCAN single point with band energies, 6 runs (24 atoms, 75 k-points): from 14 s (bands at 18 k-points) to 56 s (bands at 320 k-points) on 16 vCPUs (AMD EPYC), summing to 3.4 min.", "BoltzTraP2, band interpolation and Boltzmann transport (24 atoms, 4 bands, 301 irreducible k-points): 9 s on 4 vCPUs (AMD EPYC).", "Together these used 54 vCPU-minutes."]}}